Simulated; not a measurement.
{"formula": "Ti3O5(SO3)", "space_group": "P1", "property": "Bader charges", "method": {"name": "r²SCAN+U (U = 1.4 eV on Ti), with Bader's analysis of the density", "program": "our DFT code", "known_error": "In our tests on over 100 crystals, our DFT code's and VASP's mean charges of an element differed by 0.01 e in the median, and by about 0.3 e at most, in perchlorates, where our DFT code's match a calculation with all the electrons."}, "notes": ["Sites are numbered by element in the order of the structure's list, and are given only where an element's atoms differ by 0.05 e or more.", "A Bader charge is not an oxidation state: in a salt it's usually smaller, and in an alloy it also counts how the atoms share the space.", "Our own script averages the atoms' charges, and gives any maximum of the density on a bond between two like atoms of a non-metal or metalloid to those atoms.", "The remaining notes are on the crystal's structure and ground state.", "In our tests on oxides, the gap in r²SCAN with a U missed measured ones by 0.5 eV on average, and was about as often too wide as too narrow."], "structure": {"cell": {"a": 5.14, "b": 5.273, "c": 6.255, "alpha": 86.02, "beta": 78.23, "gamma": 68.89}, "sites": [["Ti", "1a", 0, 0, 0], ["Ti", "1a", 0.1986, 0.9454, 0.5166], ["Ti", "1a", 0.451, 0.3353, 0.7093], ["S", "1a", 0.7917, 0.5389, 0.2192], ["O", "1a", 0.0898, 0.9064, 0.2694], ["O", "1a", 0.2304, 0.7107, 0.7821], ["O", "1a", 0.2583, 0.1803, 0.9127], ["O", "1a", 0.3558, 0.202, 0.4859], ["O", "1a", 0.5664, 0.6159, 0.4375], ["O", "1a", 0.6921, 0.3523, 0.1011], ["O", "1a", 0.7223, 0.7969, 0.084], ["O", "1a", 0.8365, 0.135, 0.705]], "relaxed_in": "r²SCAN+U (U = 1.4 eV on Ti)", "starting_structure": "a calculated one from the Alexandria database"}, "values": {"mean_charges_e": {"Ti": 2.37, "S": 2.63, "O": -1.22}, "charges_of_unlike_sites_e": {"Ti1": 2.42, "Ti2": 2.35, "Ti3": 2.36, "O1": -1.11, "O2": -1.23, "O3": -1.1, "O4": -1.08, "O5": -1.35, "O6": -1.31, "O7": -1.34, "O8": -1.24}, "mean_basin_volumes_Å3": {"Ti": 7.5, "S": 11.1, "O": 14.9}}, "ground_state": {"method": "r²SCAN+U", "program": "our DFT code", "energy_above_hull_meV_per_atom": 128, "magnetic_order": "none"}, "run_times": {"this_property": ["Our DFT code, r²SCAN+U single point with Bader charges (12 atoms, 280 k-points): 20 s on 16 vCPUs (AMD EPYC)."]}}